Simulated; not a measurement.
{"formula": "HgCd7Te8", "space_group": "F-43m", "property": "spin–orbit splittings at the band edges", "method": {"name": "r²SCAN with spin–orbit coupling", "program": "dft", "known_error": "In our tests on 11 semiconductors with no atom heavier than tellurium, r²SCAN's split-off energies were typically 5% under the measured ones (in Carrier and Wei, arXiv:cond-mat/0403409), while its gaps are usually too narrow, and its spin splittings have had only one test against measurement (Sakano et al., arXiv:1205.3005)."}, "notes": ["The bands, and so the gap, were made self-consistent with spin–orbit coupling, with no atom moved.", "The remaining notes are on the crystal's structure and ground state.", "Without spin–orbit coupling, a narrow gap in r²SCAN+rVV10 of a compound of Sb, Te, Hg or Tl can be too wide as well as too narrow.", "With spin–orbit coupling a gap in r²SCAN+rVV10 is usually too narrow, so it needn't be nearer the real one than the gap without."], "caution": "Some of these results are doubtful; see the notes after them.", "structure": {"cell": {"a": 13.037}, "sites": [["Hg", "4a", 0, 0, 0], ["Cd", "4b", 0.5, 0.5, 0.5], ["Cd", "24g", 0.0003, 0.25, 0.25], ["Te", "16e", 0.375, 0.375, 0.375], ["Te", "16e", 0.8747, 0.8747, 0.8747]], "relaxed_in": "r²SCAN+rVV10", "starting_structure": "an ordered model of a disordered alloy, made by putting other elements into a structure from the Materials Project or the Crystallography Open Database and relaxing it with the learned potential PET-OMat"}, "values": {"r²SCAN_gap_without_the_coupling_eV": 0.9, "r²SCAN_gap_with_the_coupling_eV": 0.64, "valence_top_at": "Γ", "conduction_bottom_at": "Γ", "valence_spin_splitting_meV": 0, "conduction_spin_splitting_meV": 0, "conduction_spin_splitting_coefficient_α_eV_Å": "under 0.05"}, "ground_state": {"method": "r²SCAN+rVV10", "program": "dft", "energy_above_hull_meV_per_atom": 2, "magnetic_order": "none"}, "notes_on_the_results": {"notes": ["Without the coupling, the valence edge at Γ is a threefold level. With it, the second pair of levels there lies under 1 meV lower than the first, and the third 782 meV lower. The closest fit to one threefold level has a split-off energy of 782 meV. That doesn't count as a value, since without the coupling another level lies 747 meV lower, and the coupling here may be strong enough to mingle the two.", "Without the coupling, the conduction edge isn't a threefold level that lies clear of the other bands, so it gets no split-off energy.", "Spins at the valence edge: the band's two branches lie within 1 meV of each other. At Γ the level is fourfold, or nearly, so no one linear coefficient describes it. In the directions that were tried, a step of 0.004 Å⁻¹ parts the two levels nearest the gap as an α of up to 0.05 eV Å would, which doesn't count.", "Spins at the conduction edge: the band's two branches lie within 1 meV of each other. Near Γ they have no splitting that is linear in k, or one with a coefficient under 0.05 eV Å.", "The remaining notes are on the crystal's structure and ground state.", "The ground state's band edges weren't searched for again with spin–orbit coupling, so its gap with that may be too wide."]}, "run_times": {"this_property": ["r²SCAN single point, 2 runs (16 atoms): 5 s (16 k-points) and 16 s (4×4×4 k-mesh) on 4 vCPUs (AMD EPYC).", "r²SCAN single point with band energies (16 atoms, 4×4×4 k-mesh, bands at 20 k-points): 15 s on 16 vCPUs (AMD EPYC).", "r²SCAN single point with band energies (16 atoms, 4×4×4 k-mesh, bands at 2 k-points): 23 s on 4 vCPUs (AMD EPYC).", "r²SCAN+SOC single point with band energies (16 atoms, 3×3×3 k-mesh, with a search for the band edges over many further k-points): 53 s on 16 vCPUs (AMD EPYC).", "Together these used 21 vCPU-minutes."]}}